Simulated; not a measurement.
{"formula": "Pu2O3", "space_group": "Ia-3", "property": "magnetic ground state among collinear orders", "method": {"name": "r²SCAN", "program": "dft", "known_error": "On compounds of Ce, Yb and the actinides in our tests, it told rightly whether a magnet has a net moment or is an antiferromagnet in 29 of 41, and gave moments to 30 of 43 that have no magnetic order."}, "notes": ["The moments are spins alone, and a site's is that within a sphere whose radius is about 0.4 of its atom's shortest bond.", "A label such as Pu1 counts that element's sites, in the structure's order.", "The values with spin–orbit coupling rest on a further run, with no atom moved and the spins started along c. All the others leave it out. A small change in an actinide's spin doesn't show that the coupling matters little.", "A partly filled 5f shell has several states in r²SCAN, and a calculation can end in one that is up to 0.1 eV per atom above the lowest, with another gap and another ranking of the magnetic orders.", "The moments on plutonium are the spins alone, without the orbital moment, which opposes the spin and is usually as large or larger. The real moments on plutonium, and their order, may be quite different, or they may vanish. With five 5f electrons plutonium's real moment is about 1 μB at most, and with six it is zero, so a larger spin here doesn't mean a larger real moment.", "r²SCAN puts the filled 5f levels of plutonium too high and the empty ones too low, so the real gap may be much wider than r²SCAN's, as it was by 1.5 to 2 eV in our tests of three dioxides.", "With spin–orbit coupling a gap in r²SCAN is usually too narrow, so it needn't be nearer the real one than the gap without."], "caution": "Some of these results are doubtful; see the notes after them.", "values": {"magnetic_order": "ferromagnetic", "kind_of_order_is_decided_in_this_method": true, "net_moment_μB_per_formula_unit": 10.0, "magnetisation_T": 1.4, "site_moments_μB": {"Pu1": 4.36, "Pu2": 4.3, "O": -0.05}, "with_spin_orbit": {"sizes_of_spin_moments_μB": {"Pu": 4.14}, "net_spin_moment_μB_per_formula_unit": 9.7}, "without_it_on_the_same_k_points": {"sizes_of_spin_moments_μB": {"Pu": 4.32}, "net_spin_moment_μB_per_formula_unit": 10.0}, "list_of_orders_from_another_structure_or_filling": [{"order": "parallel spins", "energy_meV_per_magnetic_atom": 0}, {"order": "spins opposed in 1/3 of the Pu1–Pu2 pairs at 3.70 Å and half of the Pu2–Pu2 pairs at 6.40 Å", "energy_meV_per_magnetic_atom": 18.6}, {"order": "spins opposed in 1/3 of the Pu1–Pu2 pairs at 3.70 Å and all of the Pu2–Pu2 pairs at 6.40 Å", "energy_meV_per_magnetic_atom": 24}, {"order": "spins opposed in all of the Pu1–Pu2 pairs at 3.70 Å and none of the Pu2–Pu2 pairs at 6.40 Å", "energy_meV_per_magnetic_atom": 26}]}, "structure": {"cell": {"a": 10.996}, "sites": [["Pu", "8a", 0, 0, 0], ["Pu", "24d", 0.2742, 0, 0.25], ["O", "48e", 0.103, 0.1369, 0.6301]], "relaxed_in": "r²SCAN", "starting_structure": "a calculated one from the Materials Project"}, "ground_state": {"method": "r²SCAN", "program": "dft", "energy_above_hull_meV_per_atom": 0}, "notes_on_the_results": {"notes": ["By their coarse meshes of k-points, the list's energies can be several meV off.", "The runs in the list of orders had another structure, spin state or filling of the orbitals than the ground state, so their energies don't measure the coupling of its spins.", "This is the lowest state found from 74 collinear starts. The list's distances and energies, per Pu, are from rougher runs with fewer k-points, on one structure close to the final one. With the two compared states relaxed and with the full k-points, the best other state (spins opposed in 1/6 of the Pu1–Pu2 pairs at 3.70 Å and half of Pu2–Pu2 at 6.40 Å) lies 9.8 meV per Pu higher. The list leaves out further states, from +25 up.", "Parallel spins gain 50 meV per Pu on leaving the crystal's symmetry, under which the electrons share a degenerate level's orbitals equally. That comes from filling some of those orbitals rather than others, together with the distortion, and mostly from the filling if the atoms hardly move.", "Spin–orbit coupling, which the search of orders leaves out, splits an f shell's levels by itself, so the real crystal may gain nothing by distorting.", "A distortion to a lower symmetry strains the crystal by up to 0.4% and shifts atoms by up to 0.02 Å, which is averaged out in the structure that is given. Before that averaging, Pu1 has 6 O (2 at 2.35, 2 at 2.36 and 2 at 2.39 Å)."]}}